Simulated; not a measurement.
{"formula": "Mn2TaGa", "space_group": "P4/mmm", "property": "magnetic ground state among collinear orders", "method": {"name": "r²SCAN", "program": "dft", "known_error": "On metals of V to Ni other than oxides and halides in our tests, it told rightly whether a magnet has a net moment or is an antiferromagnet in 82 of 96, made strong magnets' net moments 14% too large on average, and gave moments to 13 of 22 that have no magnetic order. Its competing phases and elements may have used any of our builds. Put on one zero, their energies agreed within 0.13 meV per atom in nine of ten, but about one magnetic run in fifty ended in another state."}, "notes": ["The moments are spins alone, and a site's is that within a sphere whose radius is about 0.4 of its atom's shortest bond.", "The values with spin–orbit coupling rest on a further run, with no atom moved and the spins started along c. All the others leave it out.", "Plain r²SCAN's moments in the antiferromagnetic metals that we tested were about right where the measured ones are large, but 1 to 2 μB too high where those are about 2 μB or less. Plain r²SCAN also gives moments, small or large, to many metals that have no magnetic order.", "The magnetic orders were compared without spin–orbit coupling, which is strong on Ta, and can change which is lowest.", "r²SCAN's large moments on Mn made several metals' volumes over 5% too large in our tests."], "caution": "Some of these results are doubtful; see the notes after them.", "structure": {"cell": {"a": 3.244, "c": 5.596}, "sites": [["Mn", "2g", 0, 0, 0.2541], ["Ta", "1c", 0.5, 0.5, 0], ["Ga", "1d", 0.5, 0.5, 0.5]], "relaxed_in": "r²SCAN", "starting_structure": "a calculated one from the Alexandria database"}, "values": {"magnetic_order": "antiferromagnetic", "kind_of_order_is_decided_in_this_method": true, "net_moment_μB_per_formula_unit": 0.0, "site_moments_μB": {"Mn": [3.06, -3.06], "Ta": [0.75, -0.75]}, "with_spin_orbit": {"sizes_of_spin_moments_μB": {"Mn": 3.05, "Ta": 0.74}}, "without_it_on_the_same_k_points": {"sizes_of_spin_moments_μB": {"Mn": 3.05, "Ta": 0.75}}, "list_of_orders": [{"order": "the ground state's order (spins opposed in all of the Mn–Mn pairs at 2.75 Å, none at 2.84 Å and none at 3.24 Å)", "energy_meV_per_magnetic_atom": -70}, {"order": "parallel spins on Mn with Ta opposed", "energy_meV_per_magnetic_atom": 0}, {"order": "spins opposed in all of the Mn–Mn pairs at 2.75 Å, all at 2.84 Å and none at 3.24 Å", "energy_meV_per_magnetic_atom": 85}, {"order": "spins opposed in none of the Mn–Mn pairs at 2.75 Å, all at 2.84 Å and none at 3.24 Å", "energy_meV_per_magnetic_atom": 158}]}, "ground_state": {"method": "r²SCAN", "program": "dft", "energy_above_hull_meV_per_atom": 62}, "notes_on_the_results": {"notes": ["By their coarse meshes of k-points, the list's energies can be several meV off.", "Spins are opposed in all of the Mn–Mn pairs at 2.75 Å and in none at 2.84 Å. The spins form (001) layers 2.8 Å apart, two up and two down.", "This is the lowest state found from 21 collinear starts. The list's distances and energies, per Mn, are from rougher runs with fewer k-points, on one structure close to the final one. With the two compared states relaxed and with the full k-points, this state lies 46 meV per Mn below the state whose large Mn spins are parallel. The list leaves out further states, from +178 up."]}}